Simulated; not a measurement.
{"formula": "CaMnP2", "space_group": "Pnma", "property": "orbital make-up of the electronic states", "method": {"name": "r²SCAN, with Löwdin's projections of the states", "program": "our DFT code", "known_error": "In our tests on 61 crystals, our DFT code and VASP agreed within 0.05 eV on a centre and 1 point on a share nine times in ten, but another choice of orbitals often changes a share by 10 to 60% of itself, and typically moves a centre by 0.1 eV, or by 0.3 for an early metal's d and 0.7 for a metal's p."}, "notes": ["Our DFT code projects the states on free atoms' orbitals, made orthogonal by Löwdin's method, and our own script averages over energy, so counts and shares are approximate.", "A shell's centre is the mean energy of the middle 80% of its filled states, over all its element's atoms, and its marks are the means around their 10% and 90% points. Its count includes its share of the bonds, so a formally empty shell has one too.", "Energies are from the Fermi level, and states are counted down to −12 eV, or −17 for P 3p. A shell may have gaps between its marks, so its centre is a mean and needn't be a level. Weight in a distant band can pull a mark far out, and the centre too.", "Densities of states are of both spins, and are converged to about 5%, except beside narrow peaks and in dips. Those at the Fermi level are averaged over about 0.1 eV, so beside a steep edge they take in its tail.", "The rest of the states lies in shells that aren't named, such as most elements' outer s, or in no orbital, as between the atoms. Most metals' empty p shells aren't projected on, so their neighbours' counts and shares take in part of that weight.", "The empty d shell of Ca is projected on for the shares, and not for the counts.", "The d shell of Ca is wide enough to take in part of the neighbours' states, so its weight at the Fermi level can be too high.", "The remaining notes are on the crystal's structure and ground state.", "r²SCAN can give a metal moments that are too large, or that the real one lacks, and can choose the wrong order."], "caution": "The crystal's structure or ground state is in some doubt; see the notes after the results.", "values": {"filled_shells": {"Mn 3d": {"electrons_per_atom": 5.6, "centre_eV": -3.36, "lower_mark_eV": -5.1, "upper_mark_eV": -1.3}, "P 3p": {"electrons_per_atom": 4.1, "centre_eV": -3.35, "lower_mark_eV": -6.1, "upper_mark_eV": -1.1}}, "states_at_the_fermi_level_per_eV_per_atom": 0.048, "mean_states_per_eV_per_atom_in_ranges_from_the_fermi_level": {"−1.5 to 0 eV": 0.41, "−0.3 to 0 eV": 0.12, "0 to 0.3 eV": 0.032, "0 to 1.5 eV": 0.44}, "shares_at_the_fermi_level_percent": {"P 3p": 51, "Ca 3d": 34, "Mn 3d": 8, "the rest": 7}, "states_at_the_fermi_level_per_eV_per_atom_of_its_element": {"Ca 3d": 0.065, "Mn 3d": 0.015, "P 3p": 0.05}}, "structure": {"cell": {"a": 20.611, "b": 3.768, "c": 3.933}, "sites": [["Ca", "4c", 0.1087, 0.25, 0.1943], ["Mn", "4c", 0.2519, 0.25, 0.6965], ["P", "4c", 0.0035, 0.25, 0.678], ["P", "4c", 0.3205, 0.25, 0.1964]], "relaxed_in": "r²SCAN", "starting_structure": "a calculated one from the Alexandria database"}, "ground_state": {"method": "r²SCAN", "program": "our DFT code", "energy_above_hull_meV_per_atom": 52, "magnetic_order": "antiferromagnetic"}, "notes_on_the_results": {"notes": ["Within 1.5 eV of the Fermi level the density of states, per eV and atom and averaged over about 0.1 eV, is highest (0.91) at the upper end of that range. Within 1.5 eV of the Fermi level it is lowest (0.030) at +0.10 eV.", "The remaining notes are on the crystal's structure and ground state.", "Another structure of this formula, one from our own calculations in space group Amm2, lies 24 meV per atom below the crystal.", "The ground state's bands, in r²SCAN, touch or overlap only slightly, and that functional can close a real gap."]}, "run_times": {"this_property": ["Our DFT code, r²SCAN single point with density of states, 2 runs (16 atoms, 270 k-points, 1,156-point k-mesh for the density of states, spin-polarised): 5.9 to 6.0 min each on 16 vCPUs (Intel Xeon).", "Of these, the runs added for the analysis of the shells (methods run: r²SCAN) used 94 vCPU-minutes.", "Of these, the runs added for the analysis of the Fermi level (methods run: r²SCAN) used 97 vCPU-minutes.", "A calculation may also rest on runs that weren't added for it."]}}